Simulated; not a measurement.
{"formula": "SrMnTa2N4", "space_group": "Cmcm", "property": "orbital make-up of the electronic states", "method": {"name": "r²SCAN, with Löwdin's projections of the states", "program": "our DFT code", "known_error": "In our tests on 61 crystals, our DFT code and VASP agreed within 0.05 eV on a centre and 1 point on a share nine times in ten, but another choice of orbitals often changes a share by 10 to 60% of itself, and typically moves a centre by 0.1 eV, or by 0.3 for an early metal's d and 0.7 for a metal's p."}, "notes": ["Our DFT code projects the states on free atoms' orbitals, made orthogonal by Löwdin's method, and our own script averages over energy, so counts and shares are approximate.", "A shell's centre is the mean energy of the middle 80% of its filled states, over all its element's atoms, and its marks are the means around their 10% and 90% points. Its count includes its share of the bonds, so a formally empty shell has one too.", "What a shell has below the lowest energy that is counted, as in the 2s bands of N, O and F, is left out, so its count can be short.", "Energies are from the Fermi level, and states are counted down to −12 eV. A shell may have gaps between its marks, so its centre is a mean and needn't be a level. Weight in a distant band can pull a mark far out, and the centre too.", "Densities of states are of both spins, and are converged to about 5%, except beside narrow peaks and in dips. Those at the Fermi level are averaged over about 0.1 eV, so beside a steep edge they take in its tail.", "The rest of the states lies in shells that aren't named, such as most elements' outer s, or in no orbital, as between the atoms. Most metals' empty p shells aren't projected on, so their neighbours' counts and shares take in part of that weight.", "The empty d shell of Sr is projected on for the shares, and not for the counts.", "The d shell of Sr is wide enough to take in part of the neighbours' states, so its weight at the Fermi level can be too high.", "These states are calculated without spin–orbit coupling, which would split Ta 5d.", "The remaining notes are on the crystal's structure and ground state.", "r²SCAN can give a metal moments that are too large, or that the real one lacks, and can choose the wrong order."], "caution": "The crystal's structure or ground state is in some doubt; see the notes after the results.", "structure": {"cell": {"a": 3.193, "b": 10.921, "c": 10.943}, "sites": [["Sr", "4c", 0, 0.1013, 0.25], ["Mn", "4c", 0, 0.8315, 0.25], ["Ta", "8f", 0, 0.3705, 0.0479], ["N", "4a", 0, 0, 0], ["N", "4c", 0, 0.4287, 0.25], ["N", "8f", 0, 0.2686, 0.6057]], "relaxed_in": "r²SCAN", "starting_structure": "a calculated one from the Alexandria database"}, "values": {"filled_shells": {"Mn 3d": {"electrons_per_atom": 5.5, "centre_eV": -3.26, "lower_mark_eV": -6.3, "upper_mark_eV": -0.8}, "Ta 5d": {"electrons_per_atom": 3.1, "centre_eV": -4.64, "lower_mark_eV": -7.1, "upper_mark_eV": -0.9}, "N 2p": {"electrons_per_atom": 4.3, "centre_eV": -5.27, "lower_mark_eV": -7.1, "upper_mark_eV": -2.6}}, "states_at_the_fermi_level_per_eV_per_atom": 0.057, "mean_states_per_eV_per_atom_in_ranges_from_the_fermi_level": {"−1.5 to 0 eV": 0.31, "−0.3 to 0 eV": 0.14, "0 to 0.3 eV": 0.13, "0 to 1.5 eV": 0.37}, "shares_at_the_fermi_level_percent": {"Ta 5d": 55, "Mn 3d": 20, "N 2p": 19, "Sr 4d": 2, "the rest": 4}, "states_at_the_fermi_level_per_eV_per_atom_of_its_element": {"Sr 4d": 0.01, "Mn 3d": 0.09, "Ta 5d": 0.12, "N 2p": 0.022}}, "ground_state": {"method": "r²SCAN", "program": "our DFT code", "energy_above_hull_meV_per_atom": 115, "magnetic_order": "antiferromagnetic"}, "notes_on_the_results": {"notes": ["Within 1.5 eV of the Fermi level the density of states, per eV and atom and averaged over about 0.1 eV, is highest (0.54) at −1.10 eV. It stays above half of that from −1.38 to −0.33 eV. Within 1.5 eV of the Fermi level it is lowest (0.050) at −0.05 eV.", "The remaining notes are on the crystal's structure and ground state.", "In its magnetic order, a distortion strains the crystal by up to 0.4% and shifts atoms by up to 0.06 Å, which is averaged out in the structure that is given.", "The ground state's bands, in r²SCAN, touch or overlap only slightly, and that functional can close a real gap."]}, "run_times": {"this_property": ["Our DFT code, r²SCAN single point with density of states, 2 runs (32 atoms, 168 k-points, 792-point k-mesh for the density of states, spin-polarised): 4.8 to 5.1 min each on 16 vCPUs (AMD EPYC).", "Of these, the runs added for the analysis of the shells (methods run: r²SCAN) used 81 vCPU-minutes.", "Of these, the runs added for the analysis of the Fermi level (methods run: r²SCAN) used 76 vCPU-minutes.", "A calculation may also rest on runs that weren't added for it."]}}